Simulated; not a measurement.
{"formula": "Mn2CrO5", "space_group": "P2/c", "property": "infrared spectrum", "method": {"name": "r²SCAN+U (U = 1.7 eV on Mn and 1 eV on Cr), from the harmonic vibrations at Γ and the Born charges, with those charges from Berry phases, and with the electronic permittivity in HSE06", "program": "dft", "known_error": "In our tests of r²SCAN on 200 measured infrared and Raman lines of 41 crystals, half of the frequencies were within 1.6% and nine in ten within 7%, soft ones worst, but no intensity was compared with a measurement; none of those tests was on a magnet."}, "notes": ["In our tests HSE06's electronic permittivity was 5% below the measured one in MnO, and 7 to 25% below PBEsol+U's in four oxides.", "By symmetry, the optical modes are 23Ag + 25Bg, seen in Raman spectra alone; and 22Au + 23Bu, seen in infrared spectra alone.", "Only a few kinds of bond are examined in naming a mode's motion, so it may also stretch others.", "The lines are at their harmonic, transverse frequencies. Stability away from Γ wasn't calculated. Intensities are areas, averaged over directions and for a mole of the formula as it's written. A relative one has the largest as 100, and is null where symmetry forbids the line. Brackets give the direction of the field that is absorbed. Only the main shares of the kinetic energy are given.", "The remaining notes are on the crystal's structure and ground state.", "In our tests on oxides, the gap in r²SCAN with a U missed measured ones by 0.5 eV on average, and was about as often too wide as too narrow.", "r²SCAN+U can choose the wrong magnetic order, or give one to a crystal that really has none."], "caution": "The crystal's structure or ground state is in some doubt; see the notes after the results.", "values": {"infrared_active_lines": 45, "strongest_line_cm-1": 492, "its_intensity_km_per_mol": 1183, "total_intensity_km_per_mol": 6908, "highest_polar_longitudinal_frequency_cm-1": 718, "lines": [{"frequency_cm-1": 94, "symmetry": "Bg", "relative_intensity": null, "raman_active": true, "kinetic_energy": "Mn 50%, Cr 26%, O 24%"}, {"frequency_cm-1": 132, "symmetry": "Ag", "relative_intensity": null, "raman_active": true, "kinetic_energy": "Mn 36%, O 35%, Cr 28%"}, {"frequency_cm-1": 148, "symmetry": "Bg", "relative_intensity": null, "raman_active": true, "kinetic_energy": "Mn 54%, O 27%, Cr 19%"}, {"frequency_cm-1": 152, "symmetry": "Ag", "relative_intensity": null, "raman_active": true, "kinetic_energy": "Mn 51%, Cr 26%, O 22%"}, {"frequency_cm-1": 167, "symmetry": "Bg", "relative_intensity": null, "raman_active": true, "kinetic_energy": "Mn 77%, O 22%"}, {"frequency_cm-1": 183, "symmetry": "Bu (⊥ b)", "relative_intensity": 2, "raman_active": false, "kinetic_energy": "O 47%, Mn 45%"}, {"frequency_cm-1": 184, "symmetry": "Au (∥ b)", "relative_intensity": 0, "raman_active": false, "kinetic_energy": "Mn 48%, O 46%"}, {"frequency_cm-1": 200, "symmetry": "Bg", "relative_intensity": null, "raman_active": true, "kinetic_energy": "O 52%, Cr 35%"}, {"frequency_cm-1": 205, "symmetry": "Bu (⊥ b)", "relative_intensity": 1, "raman_active": false, "kinetic_energy": "Mn 71%, O 19%"}, {"frequency_cm-1": 206, "symmetry": "Au (∥ b)", "relative_intensity": 0, "raman_active": false, "kinetic_energy": "Cr 42%, Mn 32%, O 26%"}, {"frequency_cm-1": 210, "symmetry": "Ag", "relative_intensity": null, "raman_active": true, "kinetic_energy": "Mn 77%, O 20%"}, {"frequency_cm-1": 219, "symmetry": "Ag", "relative_intensity": null, "raman_active": true, "kinetic_energy": "Mn 79%, O 18%"}, {"frequency_cm-1": 228, "symmetry": "Bu (⊥ b)", "relative_intensity": 7, "raman_active": false, "kinetic_energy": "O 50%, Cr 26%, Mn 24%"}, {"frequency_cm-1": 230, "symmetry": "Bg", "relative_intensity": null, "raman_active": true, "kinetic_energy": "Mn 61%, O 31%"}, {"frequency_cm-1": 231, "symmetry": "Au (∥ b)", "relative_intensity": 0, "raman_active": false, "kinetic_energy": "Mn 54%, O 41%"}, {"frequency_cm-1": 232, "symmetry": "Bu (⊥ b)", "relative_intensity": 8, "raman_active": false, "kinetic_energy": "Mn 41%, Cr 30%, O 29%"}, {"frequency_cm-1": 236, "symmetry": "Bg", "relative_intensity": null, "raman_active": true, "kinetic_energy": "Cr 45%, Mn 34%, O 21%"}, {"frequency_cm-1": 242, "symmetry": "Bu (⊥ b)", "relative_intensity": 13, "raman_active": false, "kinetic_energy": "O 52%, Cr 26%, Mn 22%"}, {"frequency_cm-1": 259, "symmetry": "Ag", "relative_intensity": null, "raman_active": true, "kinetic_energy": "Cr 60%, Mn 25%, O 15%"}, {"frequency_cm-1": 261, "symmetry": "Au (∥ b)", "relative_intensity": 0, "raman_active": false, "kinetic_energy": "O 64%, Mn 34%"}, {"frequency_cm-1": 264, "symmetry": "Bg", "relative_intensity": null, "raman_active": true, "kinetic_energy": "Cr 44%, O 40%, Mn 16%"}, {"frequency_cm-1": 269, "symmetry": "Bu (⊥ b)", "relative_intensity": 2, "raman_active": false, "kinetic_energy": "O 43%, Mn 40%, Cr 16%"}, {"frequency_cm-1": 276, "symmetry": "Ag", "relative_intensity": null, "raman_active": true, "kinetic_energy": "O 70%, Mn 18%"}, {"frequency_cm-1": 277, "symmetry": "Au (∥ b)", "relative_intensity": 9, "raman_active": false, "kinetic_energy": "Mn 45%, O 40%"}, {"frequency_cm-1": 285, "symmetry": "Bg", "relative_intensity": null, "raman_active": true, "kinetic_energy": "Mn 52%, O 42%"}, {"frequency_cm-1": 289, "symmetry": "Bu (⊥ b)", "relative_intensity": 13, "raman_active": false, "kinetic_energy": "O 74%, Mn 24%"}, {"frequency_cm-1": 290, "symmetry": "Au (∥ b)", "relative_intensity": 0, "raman_active": false, "kinetic_energy": "O 49%, Mn 40%"}, {"frequency_cm-1": 299, "symmetry": "Ag", "relative_intensity": null, "raman_active": true, "kinetic_energy": "O 80%"}, {"frequency_cm-1": 305, "symmetry": "Bg", "relative_intensity": null, "raman_active": true, "kinetic_energy": "O 55%, Mn 41%"}, {"frequency_cm-1": 306, "symmetry": "Ag", "relative_intensity": null, "raman_active": true, "kinetic_energy": "O 59%, Mn 38%"}, {"frequency_cm-1": 308, "symmetry": "Bu (⊥ b)", "relative_intensity": 7, "raman_active": false, "kinetic_energy": "Cr 37%, Mn 33%, O 29%"}, {"frequency_cm-1": 314, "symmetry": "Au (∥ b)", "relative_intensity": 5, "raman_active": false, "kinetic_energy": "Cr 55%, Mn 25%, O 20%"}, {"frequency_cm-1": 323, "symmetry": "Au (∥ b)", "relative_intensity": 1, "raman_active": false, "kinetic_energy": "O 37%, Mn 36%, Cr 27%"}, {"frequency_cm-1": 326, "symmetry": "Au (∥ b)", "relative_intensity": 0, "raman_active": false, "kinetic_energy": "Mn 58%, O 35%"}, {"frequency_cm-1": 330, "symmetry": "Bg", "relative_intensity": null, "raman_active": true, "kinetic_energy": "O 51%, Mn 41%"}, {"frequency_cm-1": 337, "symmetry": "Bu (⊥ b)", "relative_intensity": 5, "raman_active": false, "kinetic_energy": "Mn 60%, O 31%"}, {"frequency_cm-1": 345, "symmetry": "Ag", "relative_intensity": null, "raman_active": true, "kinetic_energy": "Cr 64%, Mn 28%"}, {"frequency_cm-1": 347, "symmetry": "Bg", "relative_intensity": null, "raman_active": true, "kinetic_energy": "O 73%, Mn 20%"}, {"frequency_cm-1": 364, "symmetry": "Bg", "relative_intensity": null, "raman_active": true, "kinetic_energy": "Cr 37%, Mn 33%, O 30%"}, {"frequency_cm-1": 364, "symmetry": "Ag", "relative_intensity": null, "raman_active": true, "kinetic_energy": "Mn 56%, O 35%"}, {"frequency_cm-1": 378, "symmetry": "Bu (⊥ b)", "relative_intensity": 8, "raman_active": false, "kinetic_energy": "O 68%, Mn 27%"}, {"frequency_cm-1": 390, "symmetry": "Bg", "relative_intensity": null, "raman_active": true, "kinetic_energy": "O 96%", "motion": "stretches Mn–O"}, {"frequency_cm-1": 392, "symmetry": "Bu (⊥ b)", "relative_intensity": 2, "raman_active": false, "kinetic_energy": "O 81%, Mn 16%", "motion": "stretches Mn–O"}, {"frequency_cm-1": 395, "symmetry": "Ag", "relative_intensity": null, "raman_active": true, "kinetic_energy": "O 49%, Mn 46%"}, {"frequency_cm-1": 401, "symmetry": "Au (∥ b)", "relative_intensity": 0, "raman_active": false, "kinetic_energy": "O 41%, Mn 37%, Cr 22%"}, {"frequency_cm-1": 407, "symmetry": "Bu (⊥ b)", "relative_intensity": 2, "raman_active": false, "kinetic_energy": "Mn 38%, O 37%, Cr 25%"}, {"frequency_cm-1": 416, "symmetry": "Au (∥ b)", "relative_intensity": 0, "raman_active": false, "kinetic_energy": "Cr 37%, Mn 32%, O 31%"}, {"frequency_cm-1": 417, "symmetry": "Bg", "relative_intensity": null, "raman_active": true, "kinetic_energy": "O 80%, Mn 19%"}, {"frequency_cm-1": 432, "symmetry": "Bu (⊥ b)", "relative_intensity": 35, "raman_active": false, "kinetic_energy": "O 79%, Cr 18%", "motion": "stretches Mn–O"}, {"frequency_cm-1": 439, "symmetry": "Ag", "relative_intensity": null, "raman_active": true, "kinetic_energy": "O 64%, Cr 28%"}, {"frequency_cm-1": 451, "symmetry": "Au (∥ b)", "relative_intensity": 40, "raman_active": false, "kinetic_energy": "O 60%, Mn 32%", "motion": "stretches Mn–O"}, {"frequency_cm-1": 452, "symmetry": "Bg", "relative_intensity": null, "raman_active": true, "kinetic_energy": "O 81%"}, {"frequency_cm-1": 455, "symmetry": "Bu (⊥ b)", "relative_intensity": 10, "raman_active": false, "kinetic_energy": "O 81%, Cr 16%", "motion": "stretches Cr–O and Mn–O"}, {"frequency_cm-1": 462, "symmetry": "Ag", "relative_intensity": null, "raman_active": true, "kinetic_energy": "O 82%", "motion": "stretches Mn–O"}, {"frequency_cm-1": 465, "symmetry": "Ag", "relative_intensity": null, "raman_active": true, "kinetic_energy": "O 41%, Mn 36%, Cr 22%"}, {"frequency_cm-1": 469, "symmetry": "Au (∥ b)", "relative_intensity": 4, "raman_active": false, "kinetic_energy": "O 83%"}, {"frequency_cm-1": 470, "symmetry": "Bg", "relative_intensity": null, "raman_active": true, "kinetic_energy": "O 84%", "motion": "stretches Mn–O"}, {"frequency_cm-1": 490, "symmetry": "Au (∥ b)", "relative_intensity": 10, "raman_active": false, "kinetic_energy": "O 82%", "motion": "stretches Cr–O and Mn–O"}, {"frequency_cm-1": 492, "symmetry": "Bu (⊥ b)", "relative_intensity": 100, "raman_active": false, "kinetic_energy": "O 82%", "motion": "stretches Cr–O"}, {"frequency_cm-1": 494, "symmetry": "Ag", "relative_intensity": null, "raman_active": true, "kinetic_energy": "O 86%", "motion": "stretches Cr–O and Mn–O"}, {"frequency_cm-1": 504, "symmetry": "Bg", "relative_intensity": null, "raman_active": true, "kinetic_energy": "O 79%", "motion": "stretches Cr–O"}, {"frequency_cm-1": 507, "symmetry": "Bg", "relative_intensity": null, "raman_active": true, "kinetic_energy": "O 86%", "motion": "stretches Cr–O"}, {"frequency_cm-1": 518, "symmetry": "Au (∥ b)", "relative_intensity": 70, "raman_active": false, "kinetic_energy": "O 81%", "motion": "stretches Mn–O and Cr–O"}, {"frequency_cm-1": 522, "symmetry": "Ag", "relative_intensity": null, "raman_active": true, "kinetic_energy": "O 91%", "motion": "stretches Mn–O"}, {"frequency_cm-1": 524, "symmetry": "Bg", "relative_intensity": null, "raman_active": true, "kinetic_energy": "O 84%", "motion": "stretches Mn–O and Cr–O"}, {"frequency_cm-1": 524, "symmetry": "Bu (⊥ b)", "relative_intensity": 35, "raman_active": false, "kinetic_energy": "O 80%, Mn 19%", "motion": "stretches Mn–O"}, {"frequency_cm-1": 526, "symmetry": "Bu (⊥ b)", "relative_intensity": 3, "raman_active": false, "kinetic_energy": "O 93%", "motion": "stretches Cr–O and Mn–O"}, {"frequency_cm-1": 534, "symmetry": "Au (∥ b)", "relative_intensity": 13, "raman_active": false, "kinetic_energy": "O 91%", "motion": "stretches Mn–O"}, {"frequency_cm-1": 537, "symmetry": "Ag", "relative_intensity": null, "raman_active": true, "kinetic_energy": "O 82%, Mn 16%", "motion": "stretches Mn–O and Cr–O"}, {"frequency_cm-1": 539, "symmetry": "Au (∥ b)", "relative_intensity": 11, "raman_active": false, "kinetic_energy": "O 89%", "motion": "stretches Mn–O and Cr–O"}, {"frequency_cm-1": 543, "symmetry": "Ag", "relative_intensity": null, "raman_active": true, "kinetic_energy": "O 84%", "motion": "stretches Mn–O and Cr–O"}, {"frequency_cm-1": 545, "symmetry": "Bu (⊥ b)", "relative_intensity": 36, "raman_active": false, "kinetic_energy": "O 92%", "motion": "stretches Cr–O and Mn–O"}, {"frequency_cm-1": 550, "symmetry": "Bg", "relative_intensity": null, "raman_active": true, "kinetic_energy": "O 93%", "motion": "stretches Cr–O"}, {"frequency_cm-1": 553, "symmetry": "Ag", "relative_intensity": null, "raman_active": true, "kinetic_energy": "O 95%", "motion": "stretches Mn–O"}, {"frequency_cm-1": 556, "symmetry": "Bu (⊥ b)", "relative_intensity": 13, "raman_active": false, "kinetic_energy": "O 94%", "motion": "stretches Mn–O and Cr–O"}, {"frequency_cm-1": 564, "symmetry": "Au (∥ b)", "relative_intensity": 6, "raman_active": false, "kinetic_energy": "O 91%", "motion": "stretches Mn–O"}, {"frequency_cm-1": 578, "symmetry": "Bg", "relative_intensity": null, "raman_active": true, "kinetic_energy": "O 87%", "motion": "stretches Mn–O"}, {"frequency_cm-1": 585, "symmetry": "Bu (⊥ b)", "relative_intensity": 23, "raman_active": false, "kinetic_energy": "O 92%", "motion": "stretches Cr–O and Mn–O"}, {"frequency_cm-1": 586, "symmetry": "Bg", "relative_intensity": null, "raman_active": true, "kinetic_energy": "O 94%", "motion": "stretches Mn–O"}, {"frequency_cm-1": 587, "symmetry": "Ag", "relative_intensity": null, "raman_active": true, "kinetic_energy": "O 96%", "motion": "stretches Mn–O and Cr–O"}, {"frequency_cm-1": 600, "symmetry": "Bg", "relative_intensity": null, "raman_active": true, "kinetic_energy": "O 90%", "motion": "stretches Mn–O and Cr–O"}, {"frequency_cm-1": 600, "symmetry": "Au (∥ b)", "relative_intensity": 0, "raman_active": false, "kinetic_energy": "O 96%", "motion": "stretches Mn–O and Cr–O"}, {"frequency_cm-1": 601, "symmetry": "Ag", "relative_intensity": null, "raman_active": true, "kinetic_energy": "O 94%", "motion": "stretches Mn–O"}, {"frequency_cm-1": 616, "symmetry": "Bu (⊥ b)", "relative_intensity": 38, "raman_active": false, "kinetic_energy": "O 93%", "motion": "stretches Mn–O"}, {"frequency_cm-1": 622, "symmetry": "Au (∥ b)", "relative_intensity": 8, "raman_active": false, "kinetic_energy": "O 91%", "motion": "stretches Mn–O"}, {"frequency_cm-1": 631, "symmetry": "Bu (⊥ b)", "relative_intensity": 8, "raman_active": false, "kinetic_energy": "O 92%", "motion": "stretches Mn–O"}, {"frequency_cm-1": 633, "symmetry": "Au (∥ b)", "relative_intensity": 30, "raman_active": false, "kinetic_energy": "O 91%", "motion": "stretches Mn–O"}, {"frequency_cm-1": 636, "symmetry": "Bg", "relative_intensity": null, "raman_active": true, "kinetic_energy": "O 88%", "motion": "stretches Mn–O"}, {"frequency_cm-1": 638, "symmetry": "Ag", "relative_intensity": null, "raman_active": true, "kinetic_energy": "O 89%", "motion": "stretches Mn–O"}, {"frequency_cm-1": 639, "symmetry": "Ag", "relative_intensity": null, "raman_active": true, "kinetic_energy": "O 83%", "motion": "stretches Mn–O"}, {"frequency_cm-1": 645, "symmetry": "Bu (⊥ b)", "relative_intensity": 4, "raman_active": false, "kinetic_energy": "O 96%", "motion": "stretches Mn–O and Cr–O"}, {"frequency_cm-1": 653, "symmetry": "Bg", "relative_intensity": null, "raman_active": true, "kinetic_energy": "O 90%", "motion": "stretches Mn–O and Cr–O"}, {"frequency_cm-1": 672, "symmetry": "Au (∥ b)", "relative_intensity": 2, "raman_active": false, "kinetic_energy": "O 83%, Mn 17%", "motion": "stretches Mn–O"}]}, "structure": {"cell": {"a": 6.985, "b": 4.961, "c": 9.827, "beta": 110.12}, "sites": [["Mn", "4g", 0.1504, 0.2308, 0.3867], ["Mn", "4g", 0.3388, 0.2359, 0.1282], ["Cr", "4g", 0.2528, 0.2719, 0.7538], ["O", "2e", 0, 0.524, 0.25], ["O", "2f", 0.5, 0.9273, 0.25], ["O", "4g", 0.1159, 0.0597, 0.1576], ["O", "4g", 0.2214, 0.4372, 0.5688], ["O", "4g", 0.2883, 0.096, 0.9441], ["O", "4g", 0.3861, 0.3794, 0.328]], "relaxed_in": "r²SCAN+U (U = 1.7 eV on Mn and 1 eV on Cr)", "starting_structure": "a calculated one from the Open Quantum Materials Database"}, "ground_state": {"method": "r²SCAN+U", "program": "dft", "energy_above_hull_meV_per_atom": 42, "magnetic_order": "ferromagnetic"}, "notes_on_the_results": {"notes": ["The Born charges, as means over directions and each element's atoms, are 3.77 for Mn, 2.89 for Cr and −2.09 for O. A line's dipole needn't follow from the mean Born charges, since their principal values run from 2.99 to 5.03 for Mn, from 1.93 to 3.89 for Cr and from −3.81 to −0.78 for O.", "The remaining notes are on the crystal's structure and ground state.", "The crystal's relaxation began in space group C2/c with 16 atoms in the primitive cell, and didn't keep that symmetry.", "The gap depends on the magnetic order: on the k-points of the final runs in r²SCAN+U, an order with opposed spins at +10.2 meV per Mn or Cr atom has a gap about 0.5 eV wider than the given order's."]}, "run_times": {"this_property": ["r²SCAN+U finite-difference Γ-point phonons with their ground state (32 atoms, 120 k-points, spin-polarised): 71 min on 16 vCPUs (Intel Xeon).", "r²SCAN+U single point with Berry-phase polarisation, 49 runs (32 atoms, 192 k-points, spin-polarised): 69 s to 6.3 min each on 16 vCPUs, summing to 2.5 h.", "HSE06 single point (32 atoms, 36 k-points, spin-polarised): 8.3 min on 16 vCPUs (AMD EPYC).", "HSE06 DFPT permittivity and Born charges with their ground state (32 atoms, 36 k-points, further k-points of its own for the field's response, spin-polarised): 33 min on 32 vCPUs (Intel Xeon).", "Together these used 79 vCPU-hours."]}}